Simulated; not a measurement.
{"material": "Zn(0001) on B-ended AlB₂(10−14) (aluminium diboride structure)", "family": "metal films on borides", "design": {"metal": "Zn(0001)", "substrate": "AlB2(10-14):B"}, "interface": "Zn(0001) on B-ended AlB₂(10−14) (aluminium diboride structure)", "metal_structure": "hcp", "model": "A clean film on a clean face, at 0 K. It is strained to a common cell with at least six of its atoms to a layer, and never to a smaller one or a multiple of that, even where the two lattices match, so it usually meets the face at many different sites. The work of adhesion is the work to part them, or twice the metal's surface energy if that is less. The contact angle follows from it by the Young–Dupré equation.", "method": "r²SCAN+rVV10 with PAW at 450 eV, in the DFT code. The learned potential PET-MAD searched for the face's reconstruction and the film's placing, and DFT relaxed the lowest that it found, with the ceramic's lower half held and the film's outer layers rigid. There is no dipole correction. Each material's crystal and surface energy, and an insulator's band edges, were calculated once beforehand, and aren't among this design's timed runs.", "check_against_measurements": {"summary": "The work of adhesion was compared with published wetting, mostly read at second hand (Samsonov 1973, Passerone 2006 and 2007, and others). Nearly all is of liquid drops, whose works were divided by 0.78, the median ratio of the liquids' measured tensions to the calculated surface energies. On 18 pairs, changes were 1.21 J/m² off, against 1.36 for predicting none. All 18 were calculated to wet fully, though 13 were measured at over 90°, perhaps on oxidised faces. Each value is then twice the metal's surface energy, whatever the substrate. With one disputed pair, Cu on TiB₂, the method is no better than predicting no change. The height is unchecked. Those pairs are all on TiB₂, ZrB₂ and HfB₂, so the other borides are unchecked, as are films of Sb, Bi and compounds.", "properties": {"work of adhesion": {"bar": "missed, with an error in a change of 1.21 J/m² where at most 0.45 was allowed, and 55% of signs right where 80% were needed", "least_change_taken_as_resolved": "1.3 J/m²"}}}, "warnings": ["This face's ending names its highest atoms, or an ionic crystal's highest cation, which needn't make up its whole outer plane."], "caution": "Some of these results are doubtful; see the notes after them.", "work_of_adhesion_J_per_m2": 1.15, "work_to_part_J_per_m2": 1.54, "work_to_part_before_sides_relax_J_per_m2": 2.17, "work_to_part_by_PET_MAD_J_per_m2": 1.43, "given_back_as_sides_relax_J_per_m2": {"film": 0.45, "ceramic": 0.18}, "contact_angle_degrees": 0, "metal_surface_energy_J_per_m2": 0.58, "ceramic_surface_energy_mean_of_both_faces_J_per_m2": 1.82, "first_layer_above_highest_ceramic_atom_angstrom": 1.47, "first_layer_to_nearest_ceramic_atom": {"Zn–B": {"least_angstrom": 2.11, "mean_angstrom": 2.7, "film_atoms": 16, "film_atoms_near_the_least": 11, "near_means_within_angstrom": 0.35}, "Zn–Al": {"least_angstrom": 2.51, "mean_angstrom": 3.15, "film_atoms": 16, "film_atoms_near_the_least": 7, "near_means_within_angstrom": 0.35}}, "in_the_top_angstrom_of_a_cell_of_the_bare_face": "4 B and 2 Al", "area_angstrom2": 97.6, "film_principal_strains": [0.0382, -0.0096], "angle_as_laid_between_film_shortest_in_plane_bond_and_face_shortest_repeat_degrees": 31.2, "k_mesh": [3, 3, 1], "crystals": ["AlB₂ is indexed in P6/mmm, with a = 2.994 Å, c = 3.259 Å, as DFT relaxed it. It started from the Materials Project's entry mp-944, which PET-MAD relaxed first."], "structure_relaxed_by_PET_MAD": {"cell_angstrom": [[-4.333, -7.866, 0.0], [9.521, -5.244, 0.0], [0.0, 0.0, 28.013]], "elements": ["B", "B", "B", "B", "B", "B", "Al", "Al", "Al", "B", "B", "B", "B", "B", "B", "Al", "Al", "Al", "B", "B", "B", "B", "B", "B", "Al", "Al", "Al", "B", "B", "B", "B", "B", "B", "Al", "Al", "Al", "B", "B", "B", "B", "B", "B", "Al", "Al", "Al", "B", "B", "B", "B", "B", "B", "Al", "Al", "Al", "B", "B", "B", "B", "B", "B", "Al", "Al", "Al", "B", "B", "B", "B", "B", "B", "Al", "Al", "Al", "B", "B", "B", "B", "B", "B", "Al", "Al", "Al", "B", "B", "B", "B", "B", "B", "Al", "Al", "Al", "B", "B", "B", "B", "B", "B", "Al", "Al", "Al", "Zn", "Zn", "Zn", "Zn", "Zn", "Zn", "Zn", "Zn", "Zn", "Zn", "Zn", "Zn", "Zn", "Zn", "Zn", "Zn", "Zn", "Zn", "Zn", "Zn", "Zn", "Zn", "Zn", "Zn", "Zn", "Zn", "Zn", "Zn", "Zn", "Zn", "Zn", "Zn", "Zn", "Zn", "Zn", "Zn", "Zn", "Zn", "Zn", "Zn", "Zn", "Zn", "Zn", "Zn", "Zn", "Zn", "Zn", "Zn", "Zn", "Zn", "Zn", "Zn", "Zn", "Zn", "Zn", "Zn", "Zn", "Zn", "Zn", "Zn", "Zn", "Zn", "Zn", "Zn"], "positions_angstrom": [[7.623, -4.225, 13.699], [6.152, -6.808, 13.569], [4.752, -9.447, 13.728], [7.619, -5.924, 13.446], [6.189, -8.524, 13.46], [4.731, -11.158, 13.459], [4.215, -2.307, 13.176], [2.442, -4.756, 13.531], [1.32, -7.573, 13.181], [-0.417, -1.488, 12.94], [-1.853, -4.098, 12.951], [-3.34, -6.707, 12.867], [1.012, -0.56, 12.665], [-0.433, -3.179, 12.614], [-1.871, -5.807, 12.693], [5.744, -4.912, 12.523], [4.329, -7.481, 12.531], [2.888, -10.142, 12.522], [2.464, -1.366, 12.191], [1.013, -3.976, 12.122], [-0.416, -6.6, 12.196], [2.478, -3.088, 11.929], [1.046, -5.691, 11.938], [-0.418, -8.315, 11.934], [8.679, -4.782, 11.741], [7.242, -7.41, 11.718], [5.795, -10.024, 11.752], [3.94, -3.891, 11.467], [2.505, -6.494, 11.467], [1.043, -9.119, 11.434], [1.031, -10.824, 11.165], [3.927, -5.581, 11.138], [2.482, -8.198, 11.179], [0.632, -2.052, 10.94], [-0.819, -4.684, 10.948], [-2.261, -7.296, 10.959], [2.47, -11.615, 10.653], [5.36, -6.369, 10.624], [3.92, -8.988, 10.66], [6.804, -5.455, 10.409], [5.362, -8.077, 10.413], [3.917, -10.699, 10.429], [3.484, -1.921, 10.117], [2.044, -4.547, 10.142], [0.594, -7.164, 10.12], [8.25, -6.249, 9.905], [6.805, -8.876, 9.908], [5.358, -11.493, 9.901], [0.173, -0.09, 9.641], [-1.273, -2.714, 9.63], [-2.718, -5.338, 9.643], [4.921, -4.419, 9.365], [3.477, -7.041, 9.365], [2.033, -9.664, 9.365], [1.605, -0.884, 9.106], [0.16, -3.506, 9.106], [-1.284, -6.128, 9.106], [1.603, -2.592, 8.849], [0.159, -5.214, 8.849], [-1.285, -7.836, 8.849], [3.477, -12.167, 8.588], [6.365, -6.923, 8.588], [4.921, -9.545, 8.588], [3.052, -3.391, 8.339], [1.608, -6.013, 8.339], [0.163, -8.635, 8.339], [4.47, -2.464, 8.02], [3.026, -5.086, 8.02], [1.582, -7.708, 8.02], [-0.299, -1.543, 7.814], [-1.743, -4.165, 7.814], [-3.187, -6.787, 7.814], [1.61, -11.139, 7.564], [4.498, -5.895, 7.564], [3.054, -8.517, 7.564], [5.941, -4.981, 7.35], [4.497, -7.603, 7.35], [3.053, -10.225, 7.35], [-1.643, -9.343, 6.724], [1.245, -4.099, 6.724], [-0.199, -6.721, 6.724], [7.386, -5.776, 6.796], [5.942, -8.398, 6.796], [4.498, -11.02, 6.796], [4.481, -12.72, 6.53], [7.369, -7.475, 6.53], [5.925, -10.098, 6.53], [4.102, -3.968, 6.093], [2.658, -6.59, 6.093], [1.214, -9.212, 6.093], [-3.539, -8.301, 6.08], [-0.651, -3.057, 6.08], [-2.095, -5.679, 6.08], [0.737, -2.112, 5.984], [-0.707, -4.734, 5.984], [-2.151, -7.356, 5.984], [6.995, -3.853, 5.5], [5.551, -6.476, 5.5], [4.106, -9.098, 5.5], [-3.199, -11.977, 15.764], [-2.9, -9.426, 14.609], [0.079, -13.722, 14.741], [-0.946, -10.789, 15.58], [-1.056, -8.019, 15.816], [-5.129, -13.486, 14.638], [2.162, -14.791, 15.705], [1.491, -11.572, 14.907], [1.109, -9.171, 15.371], [-2.955, -14.501, 15.626], [4.335, -16.085, 14.8], [4.292, -13.433, 15.443], [3.882, -10.768, 15.561], [-0.95, -16.072, 14.952], [6.426, -12.086, 15.004], [1.939, -17.336, 15.501], [-2.085, -13.459, 17.842], [-2.289, -10.85, 17.894], [0.116, -14.866, 17.302], [0.23, -12.335, 17.315], [-0.002, -9.618, 17.836], [-4.42, -14.77, 17.962], [2.566, -16.208, 17.843], [2.498, -13.504, 17.917], [2.339, -10.909, 17.708], [-2.076, -16.133, 17.698], [-4.624, -12.171, 17.931], [4.844, -14.877, 17.566], [4.822, -12.174, 17.721], [0.268, -17.415, 17.854], [-2.457, -8.256, 17.973], [2.846, -18.872, 17.304], [-3.009, -12.188, 20.143], [-3.116, -9.566, 20.143], [-0.629, -13.5, 20.143], [-0.736, -10.877, 20.143], [-0.843, -8.255, 20.143], [-5.282, -13.5, 20.143], [1.752, -14.811, 20.143], [1.644, -12.188, 20.143], [1.538, -9.566, 20.143], [-2.902, -14.811, 20.143], [4.132, -16.122, 20.143], [4.025, -13.5, 20.143], [3.918, -10.877, 20.143], [-0.522, -16.122, 20.143], [6.298, -12.188, 20.143], [1.858, -17.433, 20.143], [-2.18, -13.5, 22.514], [-2.287, -10.877, 22.514], [0.2, -14.81, 22.514], [0.093, -12.188, 22.514], [-0.014, -9.566, 22.514], [-4.453, -14.81, 22.514], [2.58, -16.122, 22.514], [2.474, -13.5, 22.514], [2.366, -10.877, 22.514], [-2.073, -16.122, 22.514], [-4.56, -12.188, 22.514], [4.854, -14.81, 22.514], [4.747, -12.188, 22.514], [0.307, -17.433, 22.514], [-2.394, -8.255, 22.514], [2.688, -18.744, 22.514]]}, "structure_relaxed_by_DFT": {"cell_angstrom": [[-4.333, -7.866, 0.0], [9.521, -5.244, 0.0], [0.0, 0.0, 28.013]], "elements": ["B", "B", "B", "B", "B", "B", "Al", "Al", "Al", "B", "B", "B", "B", "B", "B", "Al", "Al", "Al", "B", "B", "B", "B", "B", "B", "Al", "Al", "Al", "B", "B", "B", "B", "B", "B", "Al", "Al", "Al", "B", "B", "B", "B", "B", "B", "Al", "Al", "Al", "B", "B", "B", "B", "B", "B", "Al", "Al", "Al", "B", "B", "B", "B", "B", "B", "Al", "Al", "Al", "B", "B", "B", "B", "B", "B", "Al", "Al", "Al", "B", "B", "B", "B", "B", "B", "Al", "Al", "Al", "B", "B", "B", "B", "B", "B", "Al", "Al", "Al", "B", "B", "B", "B", "B", "B", "Al", "Al", "Al", "Zn", "Zn", "Zn", "Zn", "Zn", "Zn", "Zn", "Zn", "Zn", "Zn", "Zn", "Zn", "Zn", "Zn", "Zn", "Zn", "Zn", "Zn", "Zn", "Zn", "Zn", "Zn", "Zn", "Zn", "Zn", "Zn", "Zn", "Zn", "Zn", "Zn", "Zn", "Zn", "Zn", "Zn", "Zn", "Zn", "Zn", "Zn", "Zn", "Zn", "Zn", "Zn", "Zn", "Zn", "Zn", "Zn", "Zn", "Zn", "Zn", "Zn", "Zn", "Zn", "Zn", "Zn", "Zn", "Zn", "Zn", "Zn", "Zn", "Zn", "Zn", "Zn", "Zn", "Zn"], "positions_angstrom": [[7.614, -4.236, 13.715], [6.121, -6.798, 13.563], [4.729, -9.441, 13.769], [7.604, -5.927, 13.435], [6.163, -8.518, 13.484], [4.705, -11.151, 13.466], [4.216, -2.29, 13.174], [2.501, -4.867, 13.428], [1.283, -7.601, 13.186], [-0.44, -1.495, 12.91], [-1.878, -4.094, 12.928], [-3.363, -6.707, 12.883], [0.986, -0.559, 12.65], [-0.465, -3.179, 12.588], [-1.897, -5.807, 12.672], [5.741, -4.906, 12.51], [4.297, -7.489, 12.546], [2.822, -10.117, 12.595], [2.436, -1.363, 12.193], [0.992, -3.983, 12.12], [-0.451, -6.6, 12.186], [2.446, -3.078, 11.91], [1.002, -5.695, 11.904], [-0.446, -8.312, 11.92], [8.676, -4.781, 11.748], [7.24, -7.424, 11.71], [5.774, -10.034, 11.768], [3.908, -3.881, 11.445], [2.473, -6.489, 11.444], [1.012, -9.113, 11.384], [1.015, -10.82, 11.172], [3.897, -5.575, 11.143], [2.466, -8.203, 11.195], [0.621, -2.056, 10.933], [-0.835, -4.688, 10.939], [-2.274, -7.302, 10.966], [2.466, -11.62, 10.672], [5.357, -6.377, 10.651], [3.915, -8.999, 10.681], [6.795, -5.459, 10.406], [5.353, -8.082, 10.417], [3.908, -10.704, 10.432], [3.458, -1.915, 10.089], [2.025, -4.538, 10.11], [0.573, -7.153, 10.09], [8.24, -6.252, 9.893], [6.797, -8.876, 9.897], [5.351, -11.498, 9.899], [0.165, -0.093, 9.633], [-1.285, -2.715, 9.618], [-2.725, -5.342, 9.637], [4.921, -4.419, 9.365], [3.477, -7.041, 9.365], [2.033, -9.664, 9.365], [1.605, -0.884, 9.106], [0.16, -3.506, 9.106], [-1.284, -6.128, 9.106], [1.603, -2.592, 8.849], [0.159, -5.214, 8.849], [-1.285, -7.836, 8.849], [3.477, -12.167, 8.588], [6.365, -6.923, 8.588], [4.921, -9.545, 8.588], [3.052, -3.391, 8.339], [1.608, -6.013, 8.339], [0.163, -8.635, 8.339], [4.47, -2.464, 8.02], [3.026, -5.086, 8.02], [1.582, -7.708, 8.02], [-0.299, -1.543, 7.814], [-1.743, -4.165, 7.814], [-3.187, -6.787, 7.814], [1.61, -11.139, 7.564], [4.498, -5.895, 7.564], [3.054, -8.517, 7.564], [5.941, -4.981, 7.35], [4.497, -7.603, 7.35], [3.053, -10.225, 7.35], [-1.643, -9.343, 6.724], [1.245, -4.099, 6.724], [-0.199, -6.721, 6.724], [7.386, -5.776, 6.796], [5.942, -8.398, 6.796], [4.498, -11.02, 6.796], [4.481, -12.72, 6.53], [7.369, -7.475, 6.53], [5.925, -10.098, 6.53], [4.102, -3.968, 6.093], [2.658, -6.59, 6.093], [1.214, -9.212, 6.093], [-3.539, -8.301, 6.08], [-0.651, -3.057, 6.08], [-2.095, -5.679, 6.08], [0.737, -2.112, 5.984], [-0.707, -4.734, 5.984], [-2.151, -7.356, 5.984], [6.995, -3.853, 5.5], [5.551, -6.476, 5.5], [4.106, -9.098, 5.5], [-3.163, -12.027, 15.623], [-2.844, -9.448, 14.564], [0.068, -13.694, 14.755], [-0.891, -10.884, 15.529], [-0.981, -8.074, 15.658], [-5.152, -13.523, 14.628], [2.094, -14.894, 15.638], [1.546, -11.637, 14.97], [1.224, -9.244, 15.338], [-2.989, -14.558, 15.57], [4.388, -16.094, 14.787], [4.213, -13.468, 15.433], [3.969, -10.8, 15.549], [-0.83, -16.063, 15.16], [6.427, -12.128, 15.113], [2.088, -17.428, 15.464], [-2.162, -13.405, 17.712], [-2.324, -10.802, 17.74], [0.164, -14.753, 17.441], [0.128, -12.196, 17.547], [-0.053, -9.499, 17.694], [-4.472, -14.712, 17.784], [2.566, -16.124, 17.75], [2.457, -13.424, 17.724], [2.3, -10.816, 17.562], [-2.077, -16.048, 17.622], [-4.625, -12.118, 17.752], [4.835, -14.82, 17.556], [4.75, -12.154, 17.634], [0.277, -17.354, 17.716], [-2.47, -8.238, 17.747], [2.721, -18.774, 17.539], [-3.037, -12.136, 19.946], [-3.144, -9.514, 19.946], [-0.657, -13.447, 19.946], [-0.764, -10.825, 19.946], [-0.871, -8.203, 19.946], [-5.31, -13.447, 19.946], [1.724, -14.758, 19.946], [1.617, -12.136, 19.946], [1.51, -9.514, 19.946], [-2.93, -14.758, 19.946], [4.104, -16.07, 19.946], [3.997, -13.447, 19.946], [3.89, -10.825, 19.946], [-0.55, -16.07, 19.946], [6.27, -12.136, 19.946], [1.831, -17.381, 19.946], [-2.208, -13.447, 22.317], [-2.315, -10.825, 22.317], [0.172, -14.758, 22.317], [0.065, -12.136, 22.317], [-0.042, -9.514, 22.317], [-4.481, -14.758, 22.317], [2.553, -16.07, 22.317], [2.446, -13.447, 22.317], [2.339, -10.825, 22.317], [-2.101, -16.07, 22.317], [-4.588, -12.136, 22.317], [4.826, -14.758, 22.317], [4.719, -12.136, 22.317], [0.279, -17.38, 22.317], [-2.422, -8.203, 22.317], [2.66, -18.692, 22.317]]}, "work_of_adhesion_is_capped": "The calculated work to part is larger than the metal's own work of cohesion, so the work of adhesion is the latter. The work to part is the interface's, and a margin of under about 0.1 J/m² doesn't settle which would break first.", "notes_on_the_results": {"warnings": ["The ceramic's top, from which the height is taken, is at its highest B, and 0.24 Å above the bare face's. Of the atoms in its outer 1 Å, 2 of 12 B have risen by 0.19 to 0.24 Å, 1 of 6 Al has risen by 0.23 Å, 1 of 12 B has sunk by 0.11 Å and 3 of 6 Al have sunk by 0.23 to 0.32 Å. The rest have kept their heights within 0.1 Å."]}, "run_times": ["search of a film's placings with PET-MAD (163 atoms): 155 s on 16 vCPUs (AMD EPYC).", "r²SCAN+rVV10 relaxation of a slab, 5 runs (64 to 163 atoms): 50 to 660 s each on 16 vCPUs (AMD EPYC, Intel Xeon)."]}